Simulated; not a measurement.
{"formula": "Sc6Cu5Ga", "space_group": "Cmmm", "property": "Bader charges", "method": {"name": "r²SCAN, with Bader's analysis of the density", "program": "our DFT code", "known_error": "In our tests on over 100 crystals, our DFT code's and VASP's mean charges of an element differed by 0.01 e in the median, and by about 0.3 e at most, in perchlorates, where our DFT code's match a calculation with all the electrons."}, "notes": ["Sites are numbered by element in the order of the structure's list, and are given only where an element's atoms differ by 0.05 e or more.", "A Bader charge is not an oxidation state: in a salt it's usually smaller, and in an alloy it also counts how the atoms share the space.", "Our own script averages the atoms' charges, and gives any maximum of the density on a bond between two like atoms of a non-metal or metalloid to those atoms.", "Electrons between the atoms, as in an electride, count as an atom's unless the density has a maximum there."], "structure": {"cell": {"a": 4.582, "b": 13.786, "c": 6.562}, "sites": [["Sc", "4k", 0, 0, 0.2421], ["Sc", "8n", 0, 0.3309, 0.2461], ["Cu", "2b", 0.5, 0, 0], ["Cu", "4i", 0, 0.1668, 0], ["Cu", "4j", 0, 0.162, 0.5], ["Ga", "2c", 0.5, 0, 0.5]], "relaxed_in": "r²SCAN", "starting_structure": "a calculated one from the Alexandria database"}, "values": {"mean_charges_e": {"Sc": 1.49, "Cu": -1.48, "Ga": -1.55}, "charges_of_unlike_sites_e": {"Cu1": -1.42, "Cu2": -1.56, "Cu3": -1.43}, "mean_basin_volumes_Å3": {"Sc": 11.7, "Cu": 22.4, "Ga": 25.1}}, "ground_state": {"method": "r²SCAN", "program": "our DFT code", "energy_above_hull_meV_per_atom": 2, "magnetic_order": "none"}, "run_times": {"this_property": ["Our DFT code, r²SCAN single point with Bader charges (12 atoms, 432 k-points): 22 s on 16 vCPUs (AMD EPYC)."]}}